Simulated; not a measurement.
{"film": "Ru", "face": "Ru(0001)", "precursor": "Ru(PF3)5", "co_reactants": ["CH3CH2OH"], "about": "A calculated cycle of thermal atomic layer deposition (ALD), in growth on one face of the film itself, so it says nothing of nucleation on another material. Its values are calculated, and use a measurement only where they say so. The precursor and the process may never have been tried, and volatility wasn't calculated. * marks an adsorbed species, (g) a gas and (s) a solid. Formulas show which atoms are joined, and no multiple bonds.", "caveat": "In rev-vdW-DF2's tests of this slab with Cl, CO and an adatom, a finer k-mesh than the energies' moved an energy of adsorption by up to 0.01 eV (0.5%), a wider cell (where the site was the same) by 0.01 eV (0.6%), and more held layers by 0.07 eV (3.3%), where the percentages are of those energies' mean size.", "series": ["Thermal ALD on Ru(0001) with CH3CH2OH, in which the metal's precursor changes", "Thermal ALD on Ru(0001) from Ru(PF3)5, in which the co-reactant changes", "Thermal ALD from Ru(PF3)5 and CH3CH2OH, in which the film or its face changes"], "conditions": "Ru(PF3)5 at 10 Pa for 2 s, then CH3CH2OH at 100 Pa for 10 s, each followed by 5 s in vacuum.", "method": {"slab": "The slab was cut from the crystal at rev-vdW-DF2's lattice (a = 2.711, c = 4.276 Å), and is 6.4 Å thick, with its lowest 50% of atoms held.", "dft": "Plane-wave PAW DFT in our DFT code. Each adsorbed fragment and each step was calculated alone on a slab about 11 to 14 Å wide. Learned potentials proposed poses and paths, and rev-vdW-DF2 gave the structures and the adsorbates' harmonic vibrations. r²SCAN+rVV10, optB88-vdW and RPBE are single points on those. optB88-vdW is close kin to rev-vdW-DF2, so their agreement shows little. RPBE has no dispersion, and can leave a molecule unbound on those structures, which acts as a false barrier to its landing, so its kinetics means little for bulky precursors.", "network": "The steps were listed by rule: the loss of each ligand, the scissions of small fragments, chosen transfers of H and of ligands, and the ways to volatile products. A step outside that list may be faster. A metal complex or silane that any of our cycles doses is taken only in the pose in which it lands, even where a step makes it on the face. Some have a form that is lower by 0.2 to about 2 eV, so such a step can be far too slow. A larger ligand breaks down only by the one or two routes that a rough search with the learned potential PET-MAD found easiest, and takes H in one order. That choice matters: for one Ru precursor, adding other cycles' carbon fragments cut the growth 7 to 600 times, and the precursor's own deposition thousands of times.", "rates": "Harmonic transition-state theory, on the adsorbates' own modes less a saddle's lowest, with those under 50 cm⁻¹ raised to that, and ideal gases with their full entropy. There's no tunnelling, and equivalent paths count once. Diffusion and a molecule's landing in its adsorbed state are assumed to have no barrier. An atom joins or leaves a solid, with no barrier, as a bare adatom. On a flat face a lone one usually lies well above the solid, so the last ligand may leave more easily at a real step or island. A metal atom can also do so with one of the face's O, as at a kink, and in a further run with one halogen. Either can give etching, which may or may not be real. Where DFT's layers of a compound film's own elements, or of Al or Zn, gather into islands, atoms also pass straight between those and the solids, which can speed etching as well as growth, though a step's values are a lone adatom's. Other atoms first have to leave theirs.", "simulation": "Our own mean-field rate equations, with 15 sites a nm² and nothing fitted to measurements, ran from the clean face for up to 100 cycles. Residues can go on building up for thousands, so even a growth that isn't marked as still changing may later fall, or stop. By-products never return, one with a metal, Si or B but no C or H leaves no faster than its vapour pressure in that functional allows (where it isn't also a reactant, and the calculated solids and 100 Pa of O2 can make it up; RPBE's is often many powers of ten above the others', and can give false etching), and the face keeps its structure. In a cycle, residues stay on top and block the face, and a solid that their chemical potentials favour is only noted. The precursor was also run by itself, on the steps that all its cycles on this face share, and once more with its metal's carbides, nitrides, oxides and phosphides free to grow and one atomic layer of the film within reach. Any carbon of its own can also become graphite, with no barrier, in a third such run, and in no other. In those three its own O, and its N except on a nitride, are crowded as its other fragments are. No other solid has a surface of its own, so the model can miss the growth of an oxide that ends a real window. The cycles ended sooner only where they repeated exactly, or were very slow to integrate. Any others are marked as still changing if their deposit varied by over 5% plus 0.005 atoms a nm² in the last 30, unless they swing. A swing's mean can depend on the time steps. Bare foreign adatoms that are under 1e-20 a site name no solid, unless the face also holds islands of them, or bare carbon chains.", "crowding": "A fragment's binding weakens as in DFT's layers of it, or of one with the same two or more atoms other than H, and steeply beyond the densest, which a small cell can make too sharp for a large ligand. Any other, and NH3, is raised by the layer's spreading pressure times its van der Waals footprint, and if it's volatile by at most its binding. Any attraction in DFT's layers is left out, unless single atoms gather into islands. A gas with a calculated vapour pressure counts as volatile above 1e-4 Pa, a sharp switch that can itself start or stop the growth. Only this cycle's own layers lend their curves, so another cycle on this face may crowd the same fragment differently. A molecule that may lie on top of the layer takes almost no room, so one that evaporates slowly can pile up past a layer. A metal complex's saddle is raised as its reactants are, and any other by the mean of its two sides. There are no hydrogen bonds between unlike species, so NH3 and H2O are hindered too much. In 5678 of our rev-vdW-DF2 calculations of a fragment or a saddle in a layer of another, made after this rule was chosen, the mean rise was 0.52 eV, and 0.80 eV by this rule, whose mean error was 0.50 eV (77% of the rises' mean size). 40% of those layers were of O, CO, Cl or F, and 75% on pure metals. A full layer can jam, since a step's products need their whole size in it, which can give a false lack of growth. Growth can be very sensitive to those sizes: making one residue 7% smaller cut one cycle's a hundredfold, and giving fragments that differ only in H their own sizes, in place of one, moved some onsets by over 200 K, in several functionals alike. The model also assumes that H crowds only H, that bare metal atoms crowd only each other, that a co-reactant's own O, N, halogen, Si, B, Al or Zn species crowd only each other (but for O beside a halide or oxide precursor), and that all the rest crowd each other. In DFT's layers those groups do crowd each other. The assumption stands in for a real layer's defects and for reactions on top of it, so the groups' amounts can add up to more than a real face holds. One further run has a single group. Where a layer was calculated in two cells, and its lone fragment binds more strongly in the wider one than in the narrower, that gain is left out, as is any smaller repulsion."}, "checks_against_measurements": ["This model missed our pass mark against published processes (70% of each outcome right, and temperatures within 50 K, better than guessing their median and 75% in order). So did an earlier version, whose cases guided its changes. It ran at its own doses, on flat faces, and is fitted to no case, but wasn't built blind to any. Growth counted, self-limited or not, at any temperature that the paper tried, unless one foreign solid stayed favoured. The figures are rev-vdW-DF2's. Its new cases are too few for a pass. Of 6 processes that grew the metal, it grew it in 3, but all of those are just old cases with one more dose. In 6 that grew an oxide or a nitride, it grew no metal, but nothing else either. For 7 precursors, its temperatures of decomposition were a mean 219 K from the published ones (42% of the absolute temperature; +162 K with its sign), or 120 K (23%; +40 K) if their carbon can become graphite, against 85 K for guessing their median. Many of the published ones are only upper bounds, and one is disputed. On the old cases, which are no test of the changes, it grew the metal in 19 of the 24 that did (RPBE in 4, and rev-vdW-DF2 in 2 if every adsorbate crowds every other), and wrongly in 3 of the 11 that didn't. It was off by 78 K (16%; +58 K) in 18 lowest reported temperatures of growth, against 47 K for guessing, and by 267 K (50%; +255 K) in 8 of decomposition, or 126 K (24%; +37 K) with graphite, against 86 K. Temperatures outside 50 to 650 °C count as those ends, and without graphite 9 of the 15 precursors didn't decompose below 650 °C. Most of the processes that grew the metal burn the ligands of Ru, Rh or Ir, and none confirms the model's growth from a chloride, or of a silicide or an aluminide.", "Against the tabulated enthalpies of 26 whole reactions of 12 precursors (halides, carbonyls and RuO₄), for each molecule of precursor, the mean absolute error was 1.57 eV (47% of the mean size) in rev-vdW-DF2, 1.59 (47%) in r²SCAN+rVV10, 1.94 (57%) in optB88-vdW and 1.76 (52%) in RPBE. Every one was too far uphill in every method, so the methods' spread doesn't show this error. VASP repeated three of them in all but RPBE, and was a further 0.05 to 0.36 eV uphill (2% to 13% of the error). In rev-vdW-DF2, 93 differences between them of over 0.3 eV (5.1 on average) were 15% off, and 95% had the right sign. So rev-vdW-DF2 missed our pass mark (0.5 eV and 15%). For 3 that burn two precursors' ligands, the mean absolute error was 5.53 eV (8.9% of the mean size) in rev-vdW-DF2, 4.46 (7.1%) in r²SCAN+rVV10, 5.67 (9.1%) in optB88-vdW and 4.88 (7.8%) in RPBE. So rev-vdW-DF2 missed our pass mark (the same).", "Against 15 barriers of small molecules on Ru, Rh, Ir and NiAl, derived from measurements (three are those of functionals that match molecular beams, one of them RPBE), the mean absolute error was 0.41 eV (46% of the mean size) in rev-vdW-DF2, 0.50 (55%) in r²SCAN+rVV10, 0.35 (39%) in optB88-vdW and 0.16 (18%) in RPBE. On average rev-vdW-DF2 put the 7 from the gas 0.56 eV (77%) too low, the 5 splittings on the surface 0.29 eV (31%) too low and the 3 recombinations 0.28 eV (22%) too high. In rev-vdW-DF2, 29 differences between them of over 0.2 eV (0.87 on average) were 58% off, and 86% had the right sign. So rev-vdW-DF2 missed our pass mark (0.2 eV and 25%, with differences under 50% off and 85% right in sign). RPBE met it. Trends between faces are barely tested. No measured case had a halogen, a precursor or a large ligand, or was on Mo or a silicide.", "Against 9 binding energies of H, O and small molecules on Ru, Rh and Ir, derived from measurements, the mean absolute error was 0.33 eV (29% of the mean size) in rev-vdW-DF2, 0.49 (43%) in r²SCAN+rVV10, 0.33 (29%) in optB88-vdW and 0.29 (25%) in RPBE. In rev-vdW-DF2, all of them were too strong. RPBE's error is mostly that of NH₃ and two alkanes, which it binds too weakly or not at all. In rev-vdW-DF2, 7 differences between them of over 0.2 eV (0.61 on average) were 25% off, and 100% had the right sign. So rev-vdW-DF2 missed our pass mark (0.2 eV and 25%, with differences under 50% off and 85% right in sign). Trends between faces are barely tested. No measured case had a halogen, a precursor or a large ligand, or was on Mo or a compound."], "this_network": {"fragments": 60, "steps": {"with a saddle": 80, "with no saddle on their lowest proposed path": 3, "dropped, since a fragment of theirs falls apart by itself": 1}, "layers": 13}, "how_steps_are_given": "Each functional's list is the reaction energy and the barrier (electronic, in eV), and log10 of the rate constant per second at 200, 300 and 400 °C. All are for the bare face, and count from reactants that lie apart, so crowding changes them. A rate is the constant times each reactant's coverage, and a landing's is for one site at its dose's pressure. The bonds and the prefactor are rev-vdW-DF2's, and the prefactor goes with the electronic barrier at 300 °C. The lists of fastest steps rank only scissions, chosen transfers and desorption, and not additions or most other reverse steps, which may be faster.", "cycle": {"simulation": "rev-vdW-DF2's at 400 °C", "outcome": "no growth of Ru, with solid C favoured", "route": "A closed route for one unit of film, which doesn't run at any useful rate. It's pieced together from the commonest steps in any of that simulation's cycles, with a preference for taking up a co-reactant and for ordinary by-products.", "net": {"reaction": "Ru(PF3)5(g) + 15 CH3CH2OH(g) → Ru(s) + 15 CH3CHO(g) + 5 PH3(g) + 15 HF(g)", "electronic energy, and free energy at 200, 300 and 400 °C with each gas at 1 bar, in eV": {"rev-vdW-DF2": [22.53, 5.42, 2.49, -0.45], "r²SCAN+rVV10": [25.93, 8.82, 5.89, 2.95], "optB88-vdW": [22.61, 5.5, 2.57, -0.37], "RPBE": [18.27, 1.16, -1.77, -4.71]}, "agreement": "The functionals disagree on the sign at 300 °C, where they differ by up to 7.66 eV, or 241% of its mean size.", "by_other_methods": {"about": "Enthalpy at 298 K, partly from measurement. The gases and the solid's free atoms are in each method, in Gaussians, with rev-vdW-DF2's vibrations. The atoms condense by their elements' measured enthalpies of sublimation (CRC Handbook, 2000), and a compound forms from its elements in rev-vdW-DF2. It has no spin–orbit coupling, whose lowering of a heavy atom would put deposition further downhill. No rate or simulation uses it. Against the tabulated enthalpies of 12 reductions of gaseous halides and oxides by H₂, the mean absolute error was 0.46 eV (20% of the mean size) in ωB97M-V, 0.55 (23%) in ωB97M(2) and 0.35 (15%) in CCSD(T). So ωB97M-V missed our pass mark (0.5 eV and 15%). On the 26 reactions by which the slabs' methods were checked, the mean absolute error was 0.72 eV (21% of the mean size) in ωB97M-V, 0.85 (25%) in ωB97M(2) and 0.32 (9.4%) in CCSD(T). On the 3 that burn ligands, the mean absolute error was 1.68 eV (2.7% of the mean size) in ωB97M-V, 1.68 (2.7%) in ωB97M(2) and 0.32 (2.1%) in CCSD(T) (on the 1 that gave a value). No scored case had Rh or Ir.", "enthalpy_at_25_°C_eV": {"CCSD(T)": 20.2, "ωB97M-V": 20.91, "ωB97M(2)": 21.03}}}, "doses": [{"dose": "Ru(PF3)5", "sum": "Ru(PF3)5(g) → Ru(s) + 15 F* + 5 P*", "steps": [{"step": "Ru(PF3)5(g) → Ru(PF3)5*", "rev-vdW-DF2": [-0.51, 0.0, 3.5, 2.9, 2.4], "r²SCAN+rVV10": [-0.79, 0.0, 3.5, 3.5, 3.5], "optB88-vdW": [-0.74, 0.0, 3.5, 3.5, 3.5], "RPBE": [0.42, 0.42, -6.3, -5.2, -4.5]}, {"step": "Ru(PF3)5* → Ru(PF3)4* + PF3*", "rev-vdW-DF2": [-2.85, 0.44, 6.7, 7.5, 8.1], "r²SCAN+rVV10": [-3.44, 0.15, 9.8, 10.0, 10.2], "optB88-vdW": [-2.67, 0.4, 7.1, 7.8, 8.3], "RPBE": [-1.14, 1.64, -6.1, -3.1, -1.0], "bonds_at_the_saddle": "Ru–P 2.33 Å", "log10_prefactor": 11.4}, {"step": "Ru(PF3)4* → Ru(PF3)3* + PF3*", "rev-vdW-DF2": [-1.27, 0.03, 11.9, 11.9, 11.9], "r²SCAN+rVV10": [-1.18, 0.01, 12.0, 12.1, 12.1], "optB88-vdW": [-1.29, 0.05, 11.7, 11.7, 11.8], "RPBE": [-1.86, 0.07, 11.4, 11.5, 11.6], "bonds_at_the_saddle": "Ru–P 2.37 Å", "log10_prefactor": 12.2}, {"step": "Ru(PF3)3* → Ru(PF3)2* + PF3*", "rev-vdW-DF2": [-0.15, 0.42, 8.2, 8.9, 9.5], "r²SCAN+rVV10": [-0.29, 0.38, 8.6, 9.3, 9.8], "optB88-vdW": [-0.1, 0.4, 8.3, 9.0, 9.6], "RPBE": [0.03, 0.57, 6.5, 7.5, 8.3], "bonds_at_the_saddle": "Ru–P 3.30 Å", "log10_prefactor": 12.6}, {"step": "Ru(PF3)2* → Ru(PF3)* + PF3*", "rev-vdW-DF2": [-0.6, 8.4, 9.1, 9.6], "r²SCAN+rVV10": [-0.61, 0.47, 7.4, 8.3, 8.9], "optB88-vdW": [-0.58, 0.35, 8.8, 9.4, 9.9], "RPBE": [-0.52, 0.31, 9.1, 9.7, 10.1], "bonds_at_the_saddle": "Ru–P 3.33 Å", "log10_prefactor": 12.5}, {"step": "Ru(PF3)* → Ru* + PF3*", "rev-vdW-DF2": [-0.04, 0.44, 8.1, 8.9, 9.5], "r²SCAN+rVV10": [0.0, 0.52, 7.3, 8.3, 8.9], "optB88-vdW": [-0.04, 0.46, 7.9, 8.8, 9.4], "RPBE": [-0.13, 0.47, 7.9, 8.7, 9.3], "bonds_at_the_saddle": "Ru–F 3.34 Å", "log10_prefactor": 12.8}, {"step": "PF3* → PF2* + F*", "times": "5", "rev-vdW-DF2": [-0.05, 0.91, 3.2, 4.9, 6.1], "r²SCAN+rVV10": [-0.09, 0.92, 3.1, 4.8, 5.9], "optB88-vdW": [-0.01, 0.94, 2.9, 4.6, 5.8], "RPBE": [0.13, 1.07, 1.5, 3.5, 4.9], "bonds_at_the_saddle": "F–P 2.11 Å", "log10_prefactor": 12.9}, {"step": "PF2* → PF* + F*", "times": "5", "rev-vdW-DF2": [-0.2, 0.62, 6.5, 7.6, 8.4], "r²SCAN+rVV10": [-0.28, 0.7, 5.6, 6.9, 7.8], "optB88-vdW": [-0.19, 0.62, 6.5, 7.7, 8.5], "RPBE": [-0.06, 0.73, 5.4, 6.7, 7.6], "bonds_at_the_saddle": "P–F 2.14 Å", "log10_prefactor": 13.1}, {"step": "PF* → F* + P*", "times": "5", "rev-vdW-DF2": [0.04, 0.87, 4.0, 5.6, 6.7], "r²SCAN+rVV10": [-0.04, 0.96, 3.0, 4.8, 6.0], "optB88-vdW": [-0.01, 0.82, 4.6, 6.1, 7.1], "RPBE": [0.21, 0.98, 2.9, 4.7, 5.9], "bonds_at_the_saddle": "F–P 2.16 Å", "log10_prefactor": 13.3}, {"step": "Ru* → Ru(s)", "reaction_energy_eV": {"rev-vdW-DF2": -1.34, "r²SCAN+rVV10": -1.37, "optB88-vdW": -1.26, "RPBE": -1.24}}]}, {"dose": "CH3CH2OH", "sum": "15 CH3CH2OH(g) + 15 F* + 5 P* → 15 CH3CHO(g) + 5 PH3(g) + 15 HF(g)", "steps": [{"step": "CH3CH2OH(g) → CH3CH2OH*", "times": "15", "rev-vdW-DF2": [-0.83, 0.0, 5.1, 5.0, 5.0], "r²SCAN+rVV10": [-1.02, 0.0, 5.1, 5.0, 5.0], "optB88-vdW": [-0.88, 0.0, 5.1, 5.0, 5.0], "RPBE": [-0.03, 0.0, 1.5, 1.7, 1.8]}, {"step": "CH3CH2OH* → CH3CH2O* + H*", "times": "15", "rev-vdW-DF2": [-0.75, 0.72, 7.4, 8.4, 9.0], "r²SCAN+rVV10": [-0.83, 0.77, 6.9, 7.9, 8.6], "optB88-vdW": [-0.7, 0.77, 6.9, 7.9, 8.6], "RPBE": [-0.54, 0.85, 6.0, 7.1, 8.0], "bonds_at_the_saddle": "O–H 1.43 Å", "log10_prefactor": 14.7}, {"step": "CH3CH2O* → CH3CHO* + H*", "times": "15", "rev-vdW-DF2": [0.01, 0.74, 6.4, 7.6, 8.3], "r²SCAN+rVV10": [-0.02, 0.75, 6.2, 7.4, 8.2], "optB88-vdW": [0.1, 0.82, 5.5, 6.8, 7.7], "RPBE": [0.2, 0.87, 5.0, 6.4, 7.3], "bonds_at_the_saddle": "C–H 1.56 Å", "log10_prefactor": 14.0}, {"step": "CH3CHO* → CH3CHO(g)", "times": "15", "rev-vdW-DF2": [1.22, 1.22, 5.4, 7.5, 9.0], "r²SCAN+rVV10": [1.44, 1.44, 3.1, 5.6, 7.4], "optB88-vdW": [1.21, 1.21, 5.5, 7.6, 9.1], "RPBE": [0.2, 0.2, 13.0, 13.1, 13.1], "log10_prefactor": 18.3}, {"step": "F* + H* → HF*", "times": "15", "rev-vdW-DF2": [0.79, 1.14, 1.8, 3.9, 5.3], "r²SCAN+rVV10": [0.95, 1.31, 0.1, 2.4, 4.1], "optB88-vdW": [0.78, 1.16, 1.6, 3.7, 5.2], "RPBE": [0.57, 1.05, 2.9, 4.7, 6.1], "bonds_at_the_saddle": "F–H 1.29 Å", "log10_prefactor": 13.9}, {"step": "HF* → HF(g)", "times": "15", "rev-vdW-DF2": [0.22, 0.22, 11.9, 12.2, 12.3], "r²SCAN+rVV10": [0.33, 0.33, 10.7, 11.2, 11.5], "optB88-vdW": [0.23, 0.23, 11.7, 12.0, 12.2], "RPBE": [-0.04, 0.0, 13.0, 13.1, 13.1], "log10_prefactor": 14.1}, {"step": "H* + P* → PH*", "times": "5", "rev-vdW-DF2": [0.6, 0.72, 5.9, 7.3, 8.2], "r²SCAN+rVV10": [0.63, 0.82, 4.9, 6.4, 7.5], "optB88-vdW": [0.57, 0.71, 6.1, 7.4, 8.3], "RPBE": [0.51, 0.65, 6.7, 7.9, 8.8], "bonds_at_the_saddle": "P–H 1.91 Å", "log10_prefactor": 13.6}, {"step": "PH* + H* → PH2*", "times": "5", "rev-vdW-DF2": [0.68, 0.91, 2.8, 4.6, 5.8], "r²SCAN+rVV10": [0.76, 0.99, 2.0, 3.9, 5.2], "optB88-vdW": [0.69, 0.83, 3.6, 5.2, 6.4], "RPBE": [0.66, 0.81, 3.8, 5.4, 6.5], "bonds_at_the_saddle": "P–H 1.45 Å", "log10_prefactor": 12.6}, {"step": "PH2* + H* → PH3*", "times": "5", "rev-vdW-DF2": [1.2, 1.25, -2.1, 0.5, 2.4], "r²SCAN+rVV10": [1.35, 1.39, -3.6, -0.7, 1.4], "optB88-vdW": [0.98, 1.06, -0.1, 2.2, 3.8], "RPBE": [0.95, 1.06, 0.0, 2.3, 3.9], "bonds_at_the_saddle": "P–H 1.44 Å", "log10_prefactor": 11.5}, {"step": "PH3* → PH3(g)", "times": "5", "rev-vdW-DF2": [1.64, 1.64, -1.2, 1.6, 3.6], "r²SCAN+rVV10": [1.85, 1.85, -3.4, -0.2, 2.0], "optB88-vdW": [1.61, 1.61, -0.8, 1.9, 3.8], "RPBE": [1.07, 1.07, 4.9, 6.6, 7.9], "log10_prefactor": 16.0}]}]}, "competing_reactions": {"fastest_steps_of_each_reactant_and_ligand": {"Ru(PF3)5*": [{"step": "Ru(PF3)5* → Ru(PF3)5(g)", "rev-vdW-DF2": [0.51, 0.51, 13.0, 13.1, 13.1], "r²SCAN+rVV10": [0.79, 0.79, 10.0, 11.2, 12.1], "optB88-vdW": [0.74, 0.74, 10.5, 11.6, 12.4], "RPBE": [-0.42, 0.0, 13.0, 13.1, 13.1], "log10_prefactor": 17.5}, {"step": "Ru(PF3)5* → Ru(PF3)4* + PF3*", "values": "as above"}], "CH3CH2OH*": [{"step": "CH3CH2OH* → CH3CH2OH(g)", "rev-vdW-DF2": [0.83, 0.83, 8.0, 9.4, 10.3], "r²SCAN+rVV10": [1.02, 1.02, 6.0, 7.8, 9.0], "optB88-vdW": [0.88, 0.88, 7.5, 9.0, 10.0], "RPBE": [0.03, 0.03, 13.0, 13.1, 13.1], "log10_prefactor": 16.7}, {"step": "CH3CH2OH* → CH3CH2O* + H*", "values": "as above"}, {"step": "CH3CH2OH* → CH2CH2OH* + H*", "rev-vdW-DF2": [-0.26, 0.59, 7.1, 7.9, 8.5], "r²SCAN+rVV10": [-0.38, 0.56, 7.4, 8.2, 8.7], "optB88-vdW": [-0.11, 0.7, 5.9, 6.9, 7.7], "RPBE": [0.13, 0.87, 4.1, 5.5, 6.4], "bonds_at_the_saddle": "C–H 1.52 Å", "log10_prefactor": 13.1}], "PF3*": [{"step": "PF3* → PF2* + F*", "values": "as above"}, {"step": "PF3* → PF3(g)", "rev-vdW-DF2": [1.81, 1.81, -1.8, 1.3, 3.5], "r²SCAN+rVV10": [2.24, 2.24, -6.4, -2.5, 0.3], "optB88-vdW": [1.8, 1.8, -1.7, 1.5, 3.6], "RPBE": [1.21, 1.21, 4.6, 6.6, 8.0], "log10_prefactor": 17.2}]}, "the_precursor_alone": {"about": "One dose and purge of the precursor on the clean face at 400 °C, in rev-vdW-DF2's simulation.", "gases_given_off_less_taken_up_per_nm2": {"Ru(PF3)5(g)": -0.051}, "left_on_each_nm2": {"F*": 0.75, "P*": 0.24}, "one_of_its_routes": "Ru(PF3)5(g) → Ru(s) + 15 F* + 5 P*", "steps": [{"step": "Ru(PF3)5(g) → Ru(PF3)5*", "values": "as above"}, {"step": "Ru(PF3)5* → Ru(PF3)4* + PF3*", "values": "as above"}, {"step": "Ru(PF3)4* → Ru(PF3)3* + PF3*", "values": "as above"}, {"step": "Ru(PF3)3* → Ru(PF3)2* + PF3*", "values": "as above"}, {"step": "Ru(PF3)2* → Ru(PF3)* + PF3*", "values": "as above"}, {"step": "Ru(PF3)* → Ru* + PF3*", "values": "as above"}, {"step": "PF3* → PF2* + F*", "times": "5", "values": "as above"}, {"step": "PF2* → PF* + F*", "times": "5", "values": "as above"}, {"step": "PF* → F* + P*", "times": "5", "values": "as above"}, {"step": "Ru* → Ru(s)", "values": "as above"}]}, "by_thermodynamics": {"about": "Each reactant's most favourable overall reaction by itself or with the film, whatever its rate, among the calculated solids and this network's gases, by rev-vdW-DF2's free energy at 300 °C.", "Ru(PF3)5": {"reaction": "Ru(PF3)5(g) → Ru(s) + 5 PF3(g)", "electronic energy, and free energy at 200, 300 and 400 °C with each gas at 1 bar, in eV": {"rev-vdW-DF2": [2.3, -1.19, -1.85, -2.49], "r²SCAN+rVV10": [3.52, 0.03, -0.62, -1.26], "optB88-vdW": [2.31, -1.18, -1.83, -2.47], "RPBE": [1.59, -1.9, -2.55, -3.19]}, "agreement": "The functionals agree on the sign at 300 °C, where they differ by up to 1.93 eV, or 113% of its mean size."}, "CH3CH2OH": {"reaction": "CH3CH2OH(g) → 1/2 CO2(g) + 3/2 CH4(g)", "electronic energy, and free energy at 200, 300 and 400 °C with each gas at 1 bar, in eV": {"rev-vdW-DF2": [-0.68, -1.36, -1.48, -1.6], "r²SCAN+rVV10": [-0.68, -1.36, -1.48, -1.6], "optB88-vdW": [-0.71, -1.4, -1.52, -1.63], "RPBE": [-0.92, -1.61, -1.72, -1.84]}, "agreement": "The functionals agree on the sign at 300 °C, where they differ by up to 0.24 eV, or 15% of its mean size."}}, "decomposition_in_the_gas": {"method": "Single points in Gaussian bases in our DFT code, on PBE0-D3(BJ) structures, for the single steps that a search with the learned potential OrbMol-v2 found likeliest. Saddles have transition-state theory's rates, and bonds that break without one a ceiling, from rejoining at every collision. The rates are for 10 Pa of the vapour in 100 Pa of N2, and are forward ones alone, so less is lost where the products rejoin. Surfaces, chains and routes of several steps aren't counted, and can be far faster. Against 5 measured rates of silanes' and aluminium alkyls' eliminations at high pressure, the rates were off by a mean factor of 18.1 in ωB97M-V, 19.8 in PBE0-D3(BJ) and 86.0 in r²SCAN-D4. As free-energy barriers, in ωB97M-V, 8 differences between them of over 0.2 eV (0.68 on average) were 29% off, and 100% had the right sign. So ωB97M-V missed our pass mark (tenfold, with differences under 50% off and 85% right in sign). No transition metal's rate was checked, nor the slowing at low pressure. These rates aren't in the simulation.", "Ru(PF3)5": {"fastest_at_400_°C": "Ru(PF3)5 → Ru(PF3)4 + PF3", "log10 of a ceiling on the calculated channels' forward rate per second at 200, 300 and 400 °C": {"ωB97M-V": [0.1, 3.6, 5.9], "PBE0-D3(BJ)": [-0.6, 3.0, 5.4], "r²SCAN-D4": [-0.4, 3.1, 5.6], "ωB97M(2)": [-1.1, 2.5, 5.1], "CCSD(T)": [0.0, 3.5, 5.9]}}, "CH3CH2OH": {"fastest_at_400_°C": "CH3CH2OH → C2H4 + H2O", "log10 of the calculated channels' forward rate per second at 200, 300 and 400 °C": {"ωB97M-V": [-16.4, -11.2, -7.5], "PBE0-D3(BJ)": [-16.1, -10.9, -7.2], "r²SCAN-D4": [-14.7, -9.7, -6.2], "ωB97M(2)": [-16.9, -11.6, -7.8], "CCSD(T)": [-17.1, -11.8, -7.9]}}}}, "simulated_growth": {"about": "Simulated every 25 °C. Growth is the metal's atoms a nm² in the last cycle, and counts from 0.15. It's unlimited, as in chemical vapour deposition, if it's over 30 or if a dose of the precursor by itself still deposits over a quarter as much after 200 to 1,900 s of it, on the shared steps, which lack any traps or routes that this cycle's add. That deposit may then still be changing, by tenfold or more. What one reactant deposits otherwise is named at about that share, and etching is a net loss of the metal. Such rates assume an endless supply of gas. Self-limited growth needn't be saturated, since the cycle may clear the residues that stop a reactant by itself. A window is where growth is self-limited, the metal's share of the deposit is within 9 at.% of the film's, the precursor doesn't go on depositing with its residues, and no foreign solid is named. One is named only if it's favoured at the end of every dose (in unlimited growth, of the precursor's), among the elements and the incomplete set of compounds, nearly all binary, that were calculated. The face also has to hold over one atom a nm² of each of its foreign elements, even if only in whole ligands, so a solid may be favoured within a window too. Of several, the one that gains most for each of its atoms is named, though another may be more stable. All four functionals put every checked deposition from a halide, a carbonyl or RuO4 too far uphill, by about half of its enthalpy's mean size, so a lack of growth, or etching, may be false even where they agree.", "rev-vdW-DF2": {"outcomes": {"50 to 650 °C": "no growth of Ru, with solid C favoured"}, "°C": [100, 150, 200, 250, 300, 350, 400], "Ru in a cycle": [0, 0, 0, 0, 0, 0, 0], "Ru from the precursor alone": [0, 0, 0, 0, 0, 0, 0.0098], "at_400_°C_where_the_cycles_give_no_growth": {"left_on_each_nm2": {"C2*": 5.7, "P*": 0.25, "C*": 0.14, "CHC*": 0.071}}}, "r²SCAN+rVV10": {"outcomes": {"50 to 650 °C": "no growth of Ru, with solid C favoured"}, "°C": [100, 150, 200, 250, 300, 350, 400], "Ru in a cycle": [0, 0, 0, 0, 0, 0, 0], "Ru from the precursor alone": [0, 0, 0, 0, 0.005, 0.017, 0.05], "at_400_°C_where_the_cycles_give_no_growth": {"left_on_each_nm2": {"C2*": 4.7, "PF*": 1.1, "P*": 0.91, "CHC*": 0.085}}}, "optB88-vdW": {"outcomes": {"50 to 650 °C": "no growth of Ru, with solid C favoured"}, "°C": [100, 150, 200, 250, 300, 350, 400], "Ru in a cycle": [0, 0, 0, 0, 0, 0, 0], "Ru from the precursor alone": [0, 0, 0, 0.0085, 0.038, 0.11, 0.23], "at_400_°C_where_the_cycles_give_no_growth": {"left_on_each_nm2": {"C2*": 5.2, "P*": 0.55, "C*": 0.31}, "most_limiting_step": "C2H2* → C2H2(g), in the dose and purge of CH3CH2OH. Its barrier on the bare face is 3.00 eV. Made ten times faster both ways, it raises the growth a few cycles later from 3.2e-07 to 2.1e-05, the most of 33 tried that pile up no residue. Over the last 20 of 200 more cycles the mean growth is 2.1e-05 with that haste, and 3.1e-07 without."}}, "RPBE": {"outcomes": {"50 to 500 °C": "no growth of Ru", "525 to 650 °C": "no growth of Ru, with solid C favoured"}, "°C": [100, 150, 200, 250, 300, 350, 400], "Ru in a cycle": [0, 0, 0, 0, 0, 0, 0], "Ru from the precursor alone": [0, 0, 0, 0, 0, 0, 0], "at_400_°C_where_the_cycles_give_no_growth": {"left_on_each_nm2": {"C*": 0.45, "O*": 0.16}}}, "rev-vdW-DF2, if every adsorbate crowds every other": {"50 to 650 °C": "no growth of Ru, with solid C favoured"}}, "one_simulated_cycle": {"about": "Cycle 100 of rev-vdW-DF2's simulation at 400 °C, on each nm². Only the largest amounts are given.", "doses": [{"dose": "Ru(PF3)5", "gases_given_off_less_taken_up": {"H2(g)": 0.017}, "left_after_its_purge": {"C2*": 5.8, "P*": 0.25, "C*": 0.14, "CHC*": 0.05}}, {"dose": "CH3CH2OH", "gases_given_off_less_taken_up": {"CH3CH2OH(g)": -0.082, "H2(g)": 0.074, "CH3CHO(g)": 0.071, "CH2CHOH(g)": 0.0056}, "left_after_its_purge": {"C2*": 5.7, "P*": 0.25, "C*": 0.14, "CHC*": 0.071}}]}, "simulated_window_up_to_400_°C": {"rev-vdW-DF2": "none", "r²SCAN+rVV10": "none", "optB88-vdW": "none", "RPBE": "none", "agreement": "No functional has one.", "rev-vdW-DF2, if every adsorbate crowds every other": "none"}}